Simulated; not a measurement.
{"formula": "CrPSeS3", "space_group": "C2/m", "property": "electric field gradients and quadrupole couplings", "method": {"name": "r²SCAN+rVV10", "program": "dft", "known_error": "In our tests on 74 crystals, none a known magnet or with a U, 83 quadrupole couplings lay typically 10% from the measured ones, but small ones can be far off, and in four salts with nearly degenerate d orbitals Fe's Mössbauer splittings were mostly 1.6 to 3 times too large."}, "notes": ["The gradients are for atoms at rest. Vzz is the tensor's principal value of largest size. A coupling is the size of eQVzz/h, for the isotope's tabulated quadrupole moment Q (Stone, IAEA, INDC(NDS)-0833, 2021). A site's number counts its element's sites in the structure's order.", "The gradients are those of the magnetic state, whose order, uneven filling of the orbitals or slight distortion can give a site a gradient or an asymmetry that the structure's symmetry forbids. Where it makes a site's atoms differ, the largest is given. An NQR line leaves out the hyperfine field of that order, which would split it.", "The remaining notes are on the crystal's structure and ground state.", "Without a U, the gap in r²SCAN+rVV10 of a compound with moments on an open d shell can be several times too narrow.", "r²SCAN+rVV10 can choose the wrong magnetic order, or give one to a crystal that really has none."], "caution": "The crystal's structure or ground state is in some doubt; see the notes after the results.", "structure": {"cell": {"a": 11.005, "b": 7.405, "c": 6.162, "beta": 92.78}, "sites": [["Cr", "4g", 0, 0.2493, 0], ["P", "4i", 0.2059, 0, 0.8392], ["Se", "4i", 0.1304, 0, 0.1711], ["S", "4i", 0.394, 0, 0.8056], ["S", "8j", 0.135, 0.2298, 0.7072]], "relaxed_in": "r²SCAN+rVV10", "starting_structure": "a calculated one from the Open Quantum Materials Database"}, "values": {"sites": {"Cr": {"Vzz_1e21_V_per_m2": -2.67, "asymmetry": 0.21, "isotope": "53Cr", "quadrupole_coupling_size_MHz": 9.69, "highest_NQR_line_MHz": 4.88}, "P": {"Vzz_1e21_V_per_m2": 2.17, "asymmetry": 0.78}, "Se": {"Vzz_1e21_V_per_m2": 33.5, "asymmetry": 0.08}, "S1": {"Vzz_1e21_V_per_m2": 16.4, "asymmetry": 0.24, "Vzz_axis": "towards a neighbouring P", "isotope": "33S", "quadrupole_coupling_size_MHz": 27.6, "highest_NQR_line_MHz": 13.9}, "S2": {"Vzz_1e21_V_per_m2": 17.2, "asymmetry": 0.47, "Vzz_axis": "towards a neighbouring P", "isotope": "33S", "quadrupole_coupling_size_MHz": 28.9, "highest_NQR_line_MHz": 15.0}}}, "ground_state": {"method": "r²SCAN+rVV10", "program": "dft", "energy_above_hull_meV_per_atom": 3, "magnetic_order": "antiferromagnetic", "kind_of_order_is_decided_in_this_method": false}, "notes_on_the_results": {"notes": ["By Löwdin's projections, S1's p orbital along the axis of Vzz holds 1.21 electrons, and the two across it 1.68 each on average; S2's p orbital along the axis of Vzz holds 1.18 electrons, and the two across it 1.68 each on average. These counts move charge from anions to cations, so they compare only between sites with like neighbours, and to about 0.03 electron. In our tests such counts followed large changes of a gradient, but not always those of about 10%.", "The remaining notes are on the crystal's structure and ground state.", "The magnetic order is undecided, since the lowest states are too close to rank with confidence."]}, "run_times": {"this_property": ["r²SCAN+rVV10 single point with electric field gradients (24 atoms, 98 k-points, spin-polarised): 33 s on 16 vCPUs (AMD EPYC).", "r²SCAN+rVV10 single point (24 atoms, 98 k-points, spin-polarised): 41 s on 16 vCPUs (AMD EPYC).", "Together these used 20 vCPU-minutes."]}}